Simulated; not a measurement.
{"formula": "Mg3Pt4Ge4", "space_group": "Immm", "property": "optical response and colour of a metal", "method": {"name": "r²SCAN", "program": "dft", "known_error": "In our tests on 21 metals, its reflectance near 633 nm missed the measured one by 4 percentage points in the median, but by 19 to 28 in copper, TiN and AuAl₂, and in an earlier test by 38 in VN."}, "notes": ["The spectrum is that of independent particles, without local fields or spin–orbit coupling. The free electrons' damping isn't calculated, but taken as 0.1 eV. The transitions between bands are smeared by 0.1 eV, and their lifetimes, which would smooth peaks and dips, are left out.", "A reflectance is a flat surface's at normal incidence, and the colour is that of its mirror reflection in daylight. They and ε are means over polarisations. The film is free-standing and has that mean ε, and the sunlight is AM1.5G. The sphere is far smaller than the wavelength, and a value for a range is a mean over photon energy.", "The lowest plasmon is taken as the first energy at which ε₁ rises through zero with an ε₂ under 2, or under 5 if that zero is sharp. The strongest peak of energy loss can lie far higher. Over 8 eV ε₁ often grazes zero, so the plasmon can be many eV wide, and another zero could have counted. Its energy hasn't been tested against measurement."], "values": {"unscreened_plasma_energy_of_free_electrons_eV": 4.89, "least_unscreened_plasma_energy_over_polarisations_eV": 4.26, "polarisation_of_plasmon_and_onset": "along c", "lowest_plasmon_eV": 18.05, "interband_onset_eV": null, "reflectance_percent": {"450 nm": 53, "550 nm": 58, "633 nm": 57, "650 nm": 57}, "permittivity_at_633_nm": {"ε1": -4.0, "ε2": 19}, "interband_ε2": {"0.5 eV": 70, "0.75 eV": 42, "1 eV": 30, "1.25 eV": 28, "1.5 eV": 23, "2 eV": 18, "3 eV": 11, "5 eV": 7.2}, "plasmonic_quality_−ε1/ε2_at_633_nm": 0.21, "colour_CIELAB": {"L*": 80, "a*": -2, "b*": 4, "C*": 4}, "sunlight_absorbed_by_an_opaque_piece_percent": 38, "daylight_through_a_10_nm_film_percent": 25, "width_of_hyperbolic_range_eV": 0.0, "absorption_of_a_small_sphere_in_water_um2_per_um3": {"400 to 700 nm": 18, "700 to 1350 nm": 5.4}, "mean_interband_ε2_from_800_to_2500_nm": 35}, "structure": {"cell": {"a": 3.666, "b": 7.649, "c": 13.576}, "sites": [["Mg", "2a", 0, 0, 0], ["Mg", "4j", 0.5, 0, 0.392], ["Pt", "4h", 0, 0.2051, 0.5], ["Pt", "4i", 0, 0, 0.2258], ["Ge", "8l", 0, 0.2933, 0.328]], "relaxed_in": "r²SCAN", "starting_structure": "a calculated one from the Alexandria database"}, "ground_state": {"method": "r²SCAN", "program": "dft", "energy_above_hull_meV_per_atom": 67, "magnetic_order": "none"}, "notes_on_the_results": {"notes": ["The free electrons' plasma energy is 4.89 eV (4.9 along a, 4.3 along b and 5.5 along c). The plasmon is given for light polarised along c, where the crystal conducts best. With the transitions between bands, the lowest plasmon lies at 18.05 eV, where that polarisation's ε₁ rises through zero and ε₂, with the free electrons' part, is 0.73.", "For light polarised along c, the ε₂ of the transitions between bands is already over 1 at 0.3 eV, the lowest energy that is looked at, so no onset is given. A clear window, in which it stays under 1 just above the plasmon, is looked for only where the plasmon lies under 5 eV.", "At 633 nm, by axis, ε is −3.0 + 20i along a, 0.00 + 16i along b and −8.9 + 20i along c. Depending on the polarisation, it reflects 56% along a, 50% along b and 64% along c, a contrast of 14 points.", "The absorption of a small sphere of it in water has no strong, clear peak between 0.5 and 5 eV, but rises to 67 μm² per μm³ by 5 eV. The sphere's plasmon needs ε₁ near −3.5 and a small ε₂.", "From 3.48 eV to 4.43 eV, ε₁ is negative for one polarisation and positive for another, and that is the widest of several such stretches. But to count as hyperbolic it has to be larger in size than ε₂ in both, and no such range is 0.05 eV wide. Within that stretch it comes nearest at 4.16 eV, where ε is −0.81 + 8.2i along a, 2.6 + 10i along b and −2.6 + 8.2i along c."]}, "run_times": {"this_property": ["r²SCAN single point with independent-particle optics (11 atoms, 384 k-points, 158 bands, k·p interpolation between the k-points): 2.7 min on 4 vCPUs (AMD EPYC)."]}}